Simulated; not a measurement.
{"formula": "Ba3Gd4O9", "space_group": "R3", "property": "infrared spectrum", "method": {"name": "r²SCAN, from the harmonic vibrations at Γ and the Born charges, with those charges from Berry phases, and with the electronic permittivity in HSE06", "program": "dft", "known_error": "In our tests of r²SCAN on 200 measured infrared and Raman lines of 41 crystals, half of the frequencies were within 1.6% and nine in ten within 7%, soft ones worst, but no intensity was compared with a measurement; none of those tests was on a magnet."}, "notes": ["In our tests HSE06's electronic permittivity was 5% below the measured one in MnO, and 7 to 25% below PBEsol+U's in four oxides.", "By symmetry, the optical modes are 15A + 15E, seen in both Raman and infrared spectra.", "Only a few kinds of bond are examined in naming a mode's motion, so it may also stretch others.", "The lines are at their harmonic, transverse frequencies. Stability away from Γ wasn't calculated. Intensities are areas, averaged over directions and for a mole of the formula as it's written. A relative one has the largest as 100. Brackets give the direction of the field that is absorbed. Only the main shares of the kinetic energy are given.", "The remaining notes are on the crystal's structure and ground state.", "The gap in r²SCAN is typically 20 to 30% too narrow, by our tests.", "r²SCAN can choose the wrong magnetic order, or give one to a crystal that really has none."], "caution": "Some of these results are doubtful; see the notes after them.", "structure": {"cell": {"a": 6.165, "c": 25.827}, "sites": [["Ba", "3a", 0, 0, 0], ["Ba", "3a", 0, 0, 0.1676], ["Ba", "3a", 0, 0, 0.5784], ["Gd", "3a", 0, 0, 0.3024], ["Gd", "3a", 0, 0, 0.4282], ["Gd", "3a", 0, 0, 0.7397], ["Gd", "3a", 0, 0, 0.8661], ["O", "9b", 0.0151, 0.4304, 0.0289], ["O", "9b", 0.0939, 0.759, 0.9174], ["O", "9b", 0.1023, 0.3449, 0.4747]], "relaxed_in": "r²SCAN", "starting_structure": "a calculated one from the Open Quantum Materials Database"}, "values": {"infrared_active_lines": 30, "strongest_line_cm-1": 401, "its_intensity_km_per_mol": 3250, "total_intensity_km_per_mol": 13324, "highest_polar_longitudinal_frequency_cm-1": 644, "lines": [{"frequency_cm-1": 21, "symmetry": "A (∥ c)", "relative_intensity": 5, "raman_active": true, "kinetic_energy": "Ba 84%"}, {"frequency_cm-1": 73, "symmetry": "E (⊥ c)", "relative_intensity": 5, "raman_active": true, "kinetic_energy": "Ba 44%, Gd 31%, O 25%"}, {"frequency_cm-1": 77, "symmetry": "E (⊥ c)", "relative_intensity": 0, "raman_active": true, "kinetic_energy": "Ba 69%, Gd 26%"}, {"frequency_cm-1": 96, "symmetry": "A (∥ c)", "relative_intensity": 0, "raman_active": true, "kinetic_energy": "Ba 74%, Gd 25%"}, {"frequency_cm-1": 106, "symmetry": "E (⊥ c)", "relative_intensity": 12, "raman_active": true, "kinetic_energy": "Ba 75%, Gd 16%"}, {"frequency_cm-1": 109, "symmetry": "A (∥ c)", "relative_intensity": 1, "raman_active": true, "kinetic_energy": "Ba 74%, Gd 19%"}, {"frequency_cm-1": 125, "symmetry": "A (∥ c)", "relative_intensity": 0, "raman_active": true, "kinetic_energy": "Gd 86%"}, {"frequency_cm-1": 130, "symmetry": "E (⊥ c)", "relative_intensity": 3, "raman_active": true, "kinetic_energy": "Gd 66%, Ba 20%"}, {"frequency_cm-1": 137, "symmetry": "E (⊥ c)", "relative_intensity": 3, "raman_active": true, "kinetic_energy": "Gd 43%, Ba 34%, O 23%"}, {"frequency_cm-1": 154, "symmetry": "E (⊥ c)", "relative_intensity": 3, "raman_active": true, "kinetic_energy": "O 68%, Ba 16%, Gd 16%"}, {"frequency_cm-1": 155, "symmetry": "A (∥ c)", "relative_intensity": 5, "raman_active": true, "kinetic_energy": "O 89%"}, {"frequency_cm-1": 180, "symmetry": "E (⊥ c)", "relative_intensity": 21, "raman_active": true, "kinetic_energy": "Gd 65%, O 34%"}, {"frequency_cm-1": 184, "symmetry": "A (∥ c)", "relative_intensity": 3, "raman_active": true, "kinetic_energy": "Gd 85%"}, {"frequency_cm-1": 186, "symmetry": "A (∥ c)", "relative_intensity": 0, "raman_active": true, "kinetic_energy": "Gd 80%"}, {"frequency_cm-1": 190, "symmetry": "E (⊥ c)", "relative_intensity": 9, "raman_active": true, "kinetic_energy": "O 51%, Gd 45%"}, {"frequency_cm-1": 208, "symmetry": "E (⊥ c)", "relative_intensity": 13, "raman_active": true, "kinetic_energy": "O 79%, Gd 20%"}, {"frequency_cm-1": 215, "symmetry": "A (∥ c)", "relative_intensity": 0, "raman_active": true, "kinetic_energy": "O 98%"}, {"frequency_cm-1": 221, "symmetry": "A (∥ c)", "relative_intensity": 95, "raman_active": true, "kinetic_energy": "O 78%, Gd 20%", "motion": "stretches Gd–O"}, {"frequency_cm-1": 253, "symmetry": "A (∥ c)", "relative_intensity": 0, "raman_active": true, "kinetic_energy": "O 95%"}, {"frequency_cm-1": 267, "symmetry": "E (⊥ c)", "relative_intensity": 90, "raman_active": true, "kinetic_energy": "O 89%"}, {"frequency_cm-1": 304, "symmetry": "E (⊥ c)", "relative_intensity": 0, "raman_active": true, "kinetic_energy": "O 98%"}, {"frequency_cm-1": 313, "symmetry": "E (⊥ c)", "relative_intensity": 0, "raman_active": true, "kinetic_energy": "O 98%"}, {"frequency_cm-1": 354, "symmetry": "A (∥ c)", "relative_intensity": 0, "raman_active": true, "kinetic_energy": "O 98%", "motion": "stretches Gd–O"}, {"frequency_cm-1": 373, "symmetry": "A (∥ c)", "relative_intensity": 4, "raman_active": true, "kinetic_energy": "O 93%"}, {"frequency_cm-1": 401, "symmetry": "E (⊥ c)", "relative_intensity": 100, "raman_active": true, "kinetic_energy": "O 97%", "motion": "stretches Gd–O"}, {"frequency_cm-1": 447, "symmetry": "E (⊥ c)", "relative_intensity": 6, "raman_active": true, "kinetic_energy": "O 98%", "motion": "stretches Gd–O"}, {"frequency_cm-1": 459, "symmetry": "E (⊥ c)", "relative_intensity": 1, "raman_active": true, "kinetic_energy": "O 99%", "motion": "stretches Gd–O"}, {"frequency_cm-1": 513, "symmetry": "A (∥ c)", "relative_intensity": 26, "raman_active": true, "kinetic_energy": "O 99%", "motion": "stretches Gd–O"}, {"frequency_cm-1": 586, "symmetry": "A (∥ c)", "relative_intensity": 0, "raman_active": true, "kinetic_energy": "O 98%", "motion": "stretches Gd–O"}, {"frequency_cm-1": 644, "symmetry": "A (∥ c)", "relative_intensity": 0, "raman_active": true, "kinetic_energy": "O 99%", "motion": "stretches Gd–O"}]}, "ground_state": {"method": "r²SCAN", "program": "dft", "energy_above_hull_meV_per_atom": 33, "magnetic_order": "ferrimagnetic", "kind_of_order_is_decided_in_this_method": false}, "notes_on_the_results": {"notes": ["The second strongest line, at 221 cm⁻¹, is 95% as strong as the strongest, so a small error could make them change places.", "The Born charges, as means over directions and each element's atoms, are 2.70 for Ba, 3.78 for Gd and −2.58 for O. A line's dipole needn't follow from the mean Born charges, since their principal values run from −3.61 to −1.77 for O.", "The polar mode at 21 cm⁻¹ is so soft that a small error in the forces would move it far.", "The remaining notes are on the crystal's structure and ground state.", "The magnetic order is undecided, since the lowest states are too close to rank with confidence. Its opposed Gd moments are equal, as in an antiferromagnet, and it counts as ferrimagnetic only because no symmetry relates their sites."]}, "run_times": {"this_property": ["r²SCAN finite-difference Γ-point phonons with their ground state (16 atoms, 32 k-points, spin-polarised): 19 min on 16 vCPUs (AMD EPYC).", "r²SCAN single point with Berry-phase polarisation (16 atoms, 4×4×4 k-mesh, spin-polarised): 1.8 min on 4 vCPUs (AMD EPYC).", "r²SCAN single point with Berry-phase polarisation, 32 runs (16 atoms, 4×4×4 k-mesh, spin-polarised): 55 s to 2.0 min each on 16 vCPUs, summing to 38 min.", "HSE06 single point (16 atoms, 16 k-points, spin-polarised): 63 s on 16 vCPUs (AMD EPYC).", "HSE06 DFPT permittivity and Born charges with their ground state (16 atoms, 16 k-points, spin-polarised): 7.8 min on 32 vCPUs (AMD EPYC).", "Together these used 20 vCPU-hours."]}}